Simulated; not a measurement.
{"formula": "C", "space_group": "P6_3/mmc", "property": "dilute substitutional solute", "of": {"solute": "Ga"}, "method": {"name": "r²SCAN+rVV10 supercell, relaxed in a fixed cell and corrected for its strain", "program": "dft", "known_error": "In pure non-magnetic metals, plain r²SCAN missed 22 measured heats of solution by 0.13 eV on average and up to 0.5, 32 changes of volume by 0.6 Å³ and up to 3.8, with transition metals' the worst, and 18 bindings with a vacancy by 0.07 eV and up to 0.2, and all three heats at saturation were 0.3 to 0.7 eV too high."}, "notes": ["One atom of Ga took the place of one of C in a supercell of 80 atoms that repeats every 9.3 Å, and the atoms were relaxed in the fixed cell. Each of two unlike sites was calculated.", "No site between the atoms was calculated. Each relaxation kept its starting symmetry, so a lower form with less would have been missed. Zero-point motion and the entropy of vibrations are left out.", "An element's sites are numbered in the order in which the structure lists them."], "caution": "Some of these results are doubtful; see the notes after them.", "structure": {"cell": {"a": 2.455, "c": 6.679}, "sites": [["C", "2b", 0, 0, 0.25], ["C", "2c", "1/3", "2/3", 0.25]], "relaxed_in": "r²SCAN+rVV10", "starting_structure": "a measured one from the Crystallography Open Database"}, "values": {"replaces": "C", "site": ["C", "2b", 0, 0, 0.25], "heat_of_solution_from_its_element_eV": 6.7, "heat_of_solution_at_saturation_eV": 6.7, "change_of_volume_Å3_per_solute_atom": 9.2, "strongest_binding_with_a_neighbouring_vacancy_eV": 8.36}, "ground_state": {"method": "r²SCAN+rVV10", "program": "dft", "energy_above_hull_meV_per_atom": 0, "magnetic_order": "none"}, "notes_on_the_results": {"notes": ["Its heat of solution on C1 is 6.70 eV, counted from α-Ga (space group Cmce). It would be 7.06 eV on C2. None of the compounds of Ga that were calculated would form first, so the heat at saturation is the same. The higher that is, the less dissolves.", "Relaxing moves the nearest atoms: 3 C by 0.25 Å outwards on average. By the cell's stress and the host's bulk modulus, each atom of Ga would swell the crystal by 9.2 Å³, or 105% of a mean atom's volume. For the fixed cell's strain, 0.07 eV has been taken off its energy there. For so large a misfit, larger cells changed the heats by up to 0.2 eV in our tests. No moment was put on the solute.", "Its binding energy with a vacancy of C2 at 1.42 Å is 8.36 eV, so they attract. There the Ga moves 0.68 Å towards the empty site, which is 48% of the way. That is counted from the solute and the vacancy in cells of their own, with every cell corrected for its strain.", "Only the neutral solute was calculated. The host's bands only touch or overlap slightly, so the real crystal may have a gap, and a charged solute may then cost less.", "The remaining notes are on the crystal's structure and ground state.", "The ground state's bands, in r²SCAN+rVV10, touch or overlap only slightly, and that functional can close a real gap."]}, "run_times": {"this_property": ["Choice of a supercell: 2 s on 16 vCPUs (Intel Xeon).", "r²SCAN+rVV10 single point, 7 runs: from 12 s (4 atoms, 4,800 k-points) to 3.5 min (79 atoms, 240 k-points) on 16 vCPUs (AMD EPYC), summing to 14 min.", "r²SCAN+rVV10 relaxation in a fixed cell, 8 runs (3×3×3 k-mesh): from 40 s (80 atoms, 6 steps) to 1.8 min (79 atoms, 19 steps) on 16 vCPUs (AMD EPYC), summing to 8.4 min.", "Together these used 5.8 vCPU-hours.", "Its runs, timed or not, include those on the perfect crystal, but not any shared ones behind its elements' energies and its competing phases."]}}